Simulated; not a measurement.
{"formula": "ZnSnN2", "space_group": "I-42d", "property": "point defect", "of": {"defect": "N on Sn's site"}, "method": {"name": "r²SCAN supercell at one k-point, searched from several starting structures in PBEsol, corrected for its size, and set against HSE06's band edges", "program": "VASP 6.6.1, with our DFT code for the band edges and the permittivity, and pydefect 0.10.1 for the correction", "known_error": "This sort of defect wasn't checked systematically, but donors' levels deeper than 0.1 eV were 0.4 eV from measured ones on average, and anion vacancies' 0.6 eV; formation energies were 0.5 eV off for Schottky and Frenkel pairs, nearly all in halides, and a like calculation of neutral oxygen vacancies was 0.8 eV off."}, "notes": ["Charges from +1 to −1 were calculated, in a supercell of 64 atoms whose images lie 9.5 Å apart. There, at one mean-value k-point, away from Γ, VASP relaxed 13 defect structures with PBEsol, and then, with r²SCAN, the best at each charge that the defect held. A relaxation stops, often at its first step in the second functional, once it is predicted to gain under 4 meV more in the first or 8 meV in the second, and that gain is counted. One that runs out of steps may have up to 50 meV left. The size correction (after Kumagai and Oba) uses a static permittivity of 12.5 to 12.8 by axis, from our DFT code's perturbation theory with r²SCAN. That functional gives this crystal a direct gap of only 0.39 eV, so the permittivity is a rough one, from a coarse k-mesh that avoids the points of high symmetry.", "Only the nearest neighbours are listed, so longer bonds may be left out."], "caution": "Some of these results are doubtful; see the notes after them.", "structure": {"cell": {"a": 4.745, "c": 9.575}, "sites": [["Zn", "4a", 0, 0, 0], ["Sn", "4b", 0, 0, 0.5], ["N", "8d", 0.2468, 0.25, 0.125]], "relaxed_in": "r²SCAN", "starting_structure": "a calculated one from the Open Quantum Materials Database"}, "values": {"host_band_gap_eV": 1.17, "stable_charges": null, "transition_levels": [{"charges": "+1/0", "above_valence_band_eV": null, "below_conduction_band_eV": null}], "formation_energy_with_fermi_level_at_valence_band_top_eV": {"+1": 5.34, "0": null}, "formation_energy_with_fermi_level_in_mid_gap_eV": null, "growth_for_these_energies": {"chemical_potentials_from_elements_at_0_K_eV": {"N": -0.16, "Sn": 0.0}, "in_equilibrium_with": ["elemental Sn", "elemental Zn"]}}, "ground_state": {"method": "r²SCAN", "program": "our DFT code", "energy_above_hull_meV_per_atom": 8, "magnetic_order": "none"}, "notes_on_the_results": {"notes": ["Aligned by the mean electrostatic potential, HSE06's valence-band top lies 0.58 eV below r²SCAN's, and its conduction-band bottom 0.19 eV above r²SCAN's, whose gap is 0.41 eV with the supercell's settings. These values leave out spin–orbit coupling, which hardly changes the ground state's gap. Unless it is said below, a deep level stays put while those edges move, so its depth changes by that edge's shift.", "The level (+1/0) isn't settled: at a charge of 0, not every starting structure settled in the search for a distortion that traps its electron. It isn't known whether the defect can turn negative.", "At a charge of +1, it has 3 N at 1.38 Å, where Sn had 4 N at 2.07 Å (of which 1 N is now 2.79 Å away), and lies 0.6 Å off the site.", "By these energies the crystal can't form from N₂ at 1000 K and 1 bar (−1.03 eV for N), so the growth that needs the least of that gas is taken, whether or not it is the best.", "These further numbers aren't settled. By r²SCAN's own states, at +1, 0 and −1, (+1/0) lies 0.47 eV inside the conduction band.", "A separate search, for the crystal's doping limits, found this defect lower, with a formation energy at the valence-band top of 4.52 eV at a charge of +2. So which charges are stable isn't settled, nor is any level or energy that this undercuts.", "These numbers aren't settled, and are only for information. The charges that came out stable are +1 and 0. With the Fermi level at the valence-band top, the formation energy came out at 6.51 eV or less at a charge of 0. A bound isn't a run's energy, but that of the next charge with a weakly bound carrier added. In mid-gap the formation energy came out at 5.93 eV.", "With the Fermi level at the valence-band top, the formation energy is 8.78 eV at a charge of −1. By these runs that charge is never stable, and in a larger cell the defect may not keep it.", "The remaining notes are on the crystal's structure and ground state.", "The crystal lies 8 meV per atom above another structure of this formula, one from the Materials Project in space group Pna2_1.", "In r²SCAN, a gap as narrow as this crystal's is often half the real one, or less."]}, "run_times": {"this_property": ["Our DFT code, r²SCAN single point (8 atoms, 75 k-points): 5 s on 4 vCPUs (AMD EPYC).", "Our DFT code, HSE06 single point (8 atoms, 147 k-points): 7.5 min on 16 vCPUs (AMD EPYC).", "Our DFT code, r²SCAN single point with band energies (8 atoms, 6×6×6 k-mesh, bands at 4 k-points): 9 s on 4 vCPUs (AMD EPYC).", "Our DFT code, r²SCAN DFPT permittivity and Born charges with their ground state (8 atoms, 75 k-points): 3.1 min on 4 vCPUs (AMD EPYC).", "Our DFT code, r²SCAN DFPT Γ-point phonons with their ground state (8 atoms, 75 k-points): 10 min on 4 vCPUs (AMD EPYC).", "pydefect, finite-size charge corrections, 11 runs: 2 to 3 s each on 4 vCPUs, summing to 24 s.", "Its runs, timed or not, include those on the perfect crystal, and any on an element, but not those behind its hull of competing phases."]}}